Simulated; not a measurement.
{"formula": "Cs2Pt3Se4", "space_group": "Fmmm", "property": "orbital make-up of the electronic states", "method": {"name": "r²SCAN+rVV10, with Löwdin's projections of the states", "program": "our DFT code", "known_error": "In our tests on 61 crystals, our DFT code and VASP agreed within 0.05 eV on a centre and 1 point on a share nine times in ten, but another choice of orbitals often changes a share by 10 to 60% of itself, and typically moves a centre by 0.1 eV, or by 0.3 for an early metal's d and 0.7 for a metal's p."}, "notes": ["Our DFT code projects the states on free atoms' orbitals, made orthogonal by Löwdin's method, and our own script averages over energy, so counts and shares are approximate.", "A shell's centre is the mean energy of the middle 80% of its filled states, over all its element's atoms, and its marks are the means around their 10% and 90% points. Its count includes its share of the bonds, so a formally empty shell has one too.", "Energies are from the valence-band top, and states are counted down to −12 eV, or −17 for Cs 5p and Se 4p. A shell may have gaps between its marks, so its centre is a mean and needn't be a level. Weight in a distant band can pull a mark far out, and the centre too.", "The shares of the highest filled and the lowest empty state are means over any states that are degenerate with them. Those within 0.3 eV can differ, since a flatter band nearby can outweigh that state.", "The rest of the states lies in shells that aren't named, such as most elements' outer s, or in no orbital, as between the atoms. Most metals' empty p shells aren't projected on, so their neighbours' counts and shares take in part of that weight.", "The empty d shell of Cs isn't projected on, so the other atoms' shares take in part of that weight.", "These states are calculated without spin–orbit coupling, which would split Cs 5p, Pt 5d and Se 4p.", "The remaining notes are on the crystal's structure and ground state.", "The gap in r²SCAN+rVV10 is typically 20 to 30% too narrow, by our tests."], "values": {"filled_shells": {"Cs 5p": {"electrons_per_atom": 6.0, "centre_eV": -8.93, "lower_mark_eV": -9.3, "upper_mark_eV": -8.5}, "Pt 5d": {"electrons_per_atom": 8.8, "centre_eV": -2.6, "lower_mark_eV": -5.1, "upper_mark_eV": -0.7}, "Se 4p": {"electrons_per_atom": 4.5, "centre_eV": -3.44, "lower_mark_eV": -5.8, "upper_mark_eV": -0.8}}, "shares_within_0.3_eV_of_the_valence_band_top_percent": {"Se 4p": 49, "Pt 5d": 48, "the rest": 3}, "shares_within_0.3_eV_of_the_conduction_band_bottom_percent": {"Se 4p": 46, "Pt 5d": 36, "the rest": 19}, "shares_of_the_highest_filled_state_percent": {"Se 4p": 53, "Pt 5d": 46, "the rest": 1}, "shares_of_the_lowest_empty_state_percent": {"Se 4p": 41, "Pt 5d": 35, "the rest": 24}}, "structure": {"cell": {"a": 6.613, "b": 11.379, "c": 13.627}, "sites": [["Cs", "8i", 0, 0, 0.3525], ["Pt", "4a", 0, 0, 0], ["Pt", "8e", 0.25, 0.25, 0], ["Se", "16m", 0, 0.1674, 0.1157]], "relaxed_in": "r²SCAN+rVV10", "starting_structure": "a calculated one from the Materials Project"}, "ground_state": {"method": "r²SCAN+rVV10", "program": "our DFT code", "energy_above_hull_meV_per_atom": 0, "magnetic_order": "none"}, "notes_on_the_results": {"notes": ["The highest energy at which Cs 5p holds most of the states is −8.56 eV, and the next band begins 2.05 eV above that."]}, "run_times": {"this_property": ["Our DFT code, r²SCAN+rVV10 single point with density of states (9 atoms, 5×5×5 k-mesh, 11×11×11 k-mesh for the density of states): 26 s on 16 vCPUs (AMD EPYC)."]}}